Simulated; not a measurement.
{"formula": "RbTlFeBr4", "space_group": "P2_1", "property": "altermagnetism and spin splitting", "method": {"name": "r²SCAN+U+rVV10 (U = 2.5 eV on Fe)", "program": "dft", "known_error": "Its classing of a given order agreed with a second analysis for all 137 antiferromagnets in our tests, and r²SCAN overstated the largest splitting by 40% in the one metal that we set against photoemission (Yang et al., arXiv:2405.12575)."}, "notes": ["These values belong to the calculated collinear order, which may well not be the real one, and another order would have others.", "The remaining notes are on the crystal's structure and ground state.", "In our tests on five chlorides and bromides, the gap in r²SCAN with a U was up to 1.5 eV too narrow.", "r²SCAN+U+rVV10 can choose the wrong magnetic order, or give one to a crystal that really has none.", "With a U, an order of the d orbitals can distort a crystal far more than it really does."], "caution": "Some of these results are doubtful; see the notes after them.", "values": {"is_altermagnet": true, "largest_spin_moment_within_a_sphere_μB": 3.52, "wave_type": "d", "mean_splitting_in_the_top_1_eV_of_filled_states_eV": 0.008, "mean_splitting_in_the_bottom_1_eV_of_empty_states_eV": 0.004, "largest_splitting_in_those_filled_states_eV": 0.053, "is_clearly_below_other_sorts_of_order": false, "best_other_order_less_best_altermagnet_meV_per_magnetic_atom": -0.1}, "structure": {"cell": {"a": 7.162, "b": 7.388, "c": 9.417, "beta": 109.73}, "sites": [["Rb", "2a", 0.1995, 0, 0.0388], ["Tl", "2a", 0.2795, 0.0029, 0.578], ["Fe", "2a", 0.2145, 0.4933, 0.7818], ["Br", "2a", 0.0166, 0.2509, 0.2826], ["Br", "2a", 0.0237, 0.74, 0.2892], ["Br", "2a", 0.3678, 0.4973, 0.0583], ["Br", "2a", 0.4257, 0.4746, 0.6284]], "relaxed_in": "r²SCAN+U+rVV10 (U = 2.5 eV on Fe)", "starting_structure": "a calculated one from the Alexandria database"}, "ground_state": {"method": "r²SCAN+U+rVV10", "program": "dft", "energy_above_hull_meV_per_atom": 35, "magnetic_order": "antiferromagnetic"}, "notes_on_the_results": {"notes": ["In the calculated order, spins are opposed in all of the Fe–Fe pairs at 5.99 Å and in all at 6.34 Å. The real crystal's pattern can be another.", "It is an altermagnet, of d-wave type. No translation or inversion takes one spin's atoms to the other's, but a twofold screw rotation does. So the two spins' bands are split, with a sign that changes across two surfaces through Γ. Of the orders that were searched, the best that isn't an altermagnet lies within 0.5 meV per Fe of it, which is too close to rank. That compares the best order of each sort on the structure and k-points of the search's rougher runs, and so leaves out what each gains by relaxing. An order that alternates from cell to cell is no altermagnet. For each of the 7 distinct ways to double the cell, the one that is most like this order was also run, with no atom moved from this order's own relaxed structure. The lowest of those, which alternates across the (1 1 −1) planes, lies within 0.5 meV per Fe of it, which is too close to rank. The energy that is given for the best other order counts the lowest of the doubled cells too.", "The splittings leave out spin–orbit coupling, and are between each band and the same band of the other spin at its k-point. A mean splitting is over a mesh of 251 k-points that is skewed to keep off the planes where symmetry allows no splitting. The largest splitting found in the top 1 eV of the filled states is 0.053 eV, between −0.86 and −0.81 eV from the valence top, at a point near k = (0.3, 0.32, −0.13). Bands are paired in order of energy, which understates a splitting where they cross. Here k is in the reciprocal axes of the conventional cell.", "Its class and wave type belong to the distorted crystal, and can be others in space group P2_1/m, with which the relaxation began.", "The remaining notes are on the crystal's structure and ground state.", "The crystal's relaxation began in space group P2_1/m with 14 atoms in the primitive cell, and didn't keep that symmetry."]}, "run_times": {"this_property": ["r²SCAN+U+rVV10 single point with band energies (14 atoms, 90 k-points, bands at 125 k-points, spin-polarised): 93 s on 16 vCPUs (Intel Xeon).", "r²SCAN+U+rVV10 single point, 8 runs (spin-polarised): from 16 s to 1.8 min (both of those: 28 atoms, 24 k-points) on 16 vCPUs, summing to 6.8 min.", "Together these used 2.2 vCPU-hours."]}}